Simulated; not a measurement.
{"title": "Infrared bands before and after a step. First ligand exchange, on amorphous SiO₂ with 4.1 OH per nm²: SiPh(OMe)₃ binds at O–H and loses OMe as MeOH", "sort": "first ligand exchange", "process": "Steps of this sort occur in an inhibitor's adsorption for area-selective deposition. These molecules and this surface are one of many combinations that were calculated for comparison, and need not be a working process.", "equation": "O–H* + SiPh(OMe)₃ → O–SiPh(OMe)₂* + MeOH", "notation": "A star marks what is bound to the surface. Ph is phenyl and OMe is methoxo.", "surface": "amorphous SiO₂ with 4.1 OH per nm²", "molecules": ["SiPh(OMe)₃, trimethoxy(phenyl)silane", "MeOH, methanol"], "series": [{"series": "on several surfaces: SiPh(OMe)₃ binds at X–H and loses OMe as MeOH", "what_changes": "the surface", "here": "amorphous SiO₂ with 4.1 OH per nm²"}, {"series": "on amorphous SiO₂ with 4.1 OH per nm²: a precursor of Si binds at O–H and loses OMe as MeOH", "what_changes": "the rest of the precursor", "here": "SiPh(OMe)₃"}, {"series": "on amorphous SiO₂ with 4.1 OH per nm²: SiPh(OMe)₃ binds at O–H and loses L as HL", "what_changes": "which ligand L reacts", "here": "OMe"}, {"series": "on amorphous SiO₂ with 4.1 OH per nm²: SiPh(OMe)₃ loses one OMe after another, the first as it arrives from the gas", "what_changes": "the number of ligands already lost", "here": 0}], "method": {"structures": "The slab was cut from a glass that the learned potential PET-MAD-S 1.6 quenched from the melt, and that r²SCAN+rVV10 relaxed to zero stress. Its lower part is held, and the cut bonds there are capped with H or OH. That potential chose which silanols to condense, and annealed the top, and r²SCAN+rVV10 then chose among several forms. This is one patch of 1.5 nm² of one glass, whose sites differ from each other and from other patches'. It has strained small rings, and hollows about 5 Å deep. A learned potential (or in a few steps a rule) proposed the step's product, and r²SCAN+rVV10 in our DFT code relaxed it and the surface before the step. Lower forms may exist. The periodic cell is 12.05 by 12.04 Å at 91°, with about 10 Å of vacuum along z. For this record each method relaxed all but the 34 held atoms again, in that same cell, by our quasi-Newton optimiser on VASP's forces, to 0.015 eV/Å unless a doubt says otherwise.", "dft": "Plane-wave PAW DFT in VASP 6.6.1, with a cutoff of 520 eV, the Γ point alone, Gaussian smearing of 0.01 eV, a dipole correction, and no spin unless a note says so. A value is r²SCAN+rVV10's unless it names another method.", "vibrations": "Each method's force constants are from central differences of its forces, at ±0.03 Å, or ±0.015 Å for an H on C, N, O, F or another H. Only the atoms whose positions are listed move: the added and the reacting groups, some other groups whose bond to H the step stretches, shortens or turns, and some of the atoms that hold them. The others are held in place, and atoms that a translation of the slab relates share their constants.", "bands": "A band gathers nearby modes with one assignment, and gives their summed intensity and their mean wavenumber, weighted by the intensities of r²SCAN+rVV10's modes. Another method's modes, and those with every moving H replaced by D, are matched by overlap, and left out where that is poor. Modes under 300 cm⁻¹ aren't given, nor the slab's own, nor most that are dark because like groups move out of phase. A band's coupling is the kinetic energy that the held neighbours would have as free masses, as a share of its own. It's stated from 4%, where the band is less sure, and the band is left out from 8%, or from 30% for a ligand's own motion. Some that are given still lie among the slab's own phonons, and would mix with them.", "assignments": "Our code makes the assignments, by each bond's share of the potential energy and the bends' kinetic energies. Shares are rough for bends, and for bonds in a ring or a bridge, so a name with a share under half is unsure too. “On” lists a group's bonded neighbours, and a dash says nothing of a bond's order. Symmetric and antisymmetric compare a bridge's bonds to like atoms, and otherwise the like bonds of the atom that is named first. A skeletal bend changes the directions of the named atom's bonds to heavy atoms. Its share is scaled down above 1100 cm⁻¹, where such motion is mostly recoil. A group is called hydrogen-bonded if its H points towards a C, N, O or F within 2.2 Å, and weakly so within 2.6 Å. Those limits are 2.3 and 2.9 Å for a heavier chalcogen or halogen, and 1.8 and 2.05 Å for a hydride. A force constant is the Cartesian one between the bond's two atoms, along the bond, and not a valence one.", "intensities": "An intensity is the usual double-harmonic one, per mole of cells, for only the named directions of the field. The normal one is from the slope of the whole cell's dipole, so it includes the slab's screening, and is that for a field in the vacuum. That slope is found from the forces in fields of ±0.1 V/Å in PBEsol, and otherwise from the displacements. The in-plane one sums both directions, from PBEsol's Born charges by perturbation theory, with no dipole correction. These are rough on so few k-points, and what their sum misses zero by is taken off the slab's own heavy atoms. ", "anharmonicity": "“With anharmonicity” is an estimate for stretches of H, which takes each bond as a Morse oscillator whose exponent is from DFT's forces at ±0.06 Å, with one exponent for all of a carbon's H. It's rough for hydrogen-bonded groups."}, "known_errors": ["Against 27 measured bands of groups on oxides and nitrides, mostly as powders or films, r²SCAN+rVV10's wavenumbers (with anharmonicity for stretches of H, and otherwise harmonic) are a median 1.5% off, or 27 cm⁻¹, with 11 too high. 25 are within 6%, and the worst is 9% off. Of 24 differences of 20 cm⁻¹ or more between like bands, 19 have the right sign, and their median error is 60%. 2 more measured bands couldn't be matched with a calculated one. 1 hadn't finished, and couldn't turn the verdict. That missed our marks, which were a median of 2.5%, nine in ten within 6%, four signs in five, and differences to 50%.", "Intensities weren't checked on surfaces. In 21 measured bands of 8 small gases, r²SCAN+rVV10's are a median 18% off, and lie between 0.7 and 1.6 times the measured ones, which are themselves unsure by 10 to 20%.", "The former's intensities of over 10 km/mol changed by a median of under 1% (at most 87%).", "The former's intensities of over 10 km/mol changed by a median 3% (at most 25%).", "Wavenumbers are unscaled, and are for this one structure at rest, with its periodic images moving in phase. Overtones, Fermi resonances, line widths, temperature, other conformers and sites, and coupling to groups that are held are all left out."], "before_the_step": {"moving_atoms": "Si₂H₂O₂", "modes_given": "6 of 18", "bands": [{"assignment": "O–H stretch of OH on Si", "at": "O92 O100", "modes": 2, "harmonic_per_cm": {"r²SCAN+rVV10": 3842, "rev-vdW-DF2": 3716, "PBEsol": 3742}, "range_per_cm": [3831, 3861], "by_field_per_cm": {"normal": 3859, "in_plane": 3835}, "with_anharmonicity_per_cm": 3657, "harmonic_with_D_per_cm": 2798, "bond_Å": {"r²SCAN+rVV10": 0.959, "rev-vdW-DF2": 0.97, "PBEsol": 0.97}, "force_constant_eV_per_Å2": 50.8}, {"assignment": "Si–O stretch of OH on Si", "at": "O92", "mixed_with": "motion of the slab's own bonds (16%)", "modes": 1, "harmonic_per_cm": {"r²SCAN+rVV10": 964, "rev-vdW-DF2": 933, "PBEsol": 944}, "harmonic_with_D_per_cm": 944, "bond_Å": {"r²SCAN+rVV10": 1.62, "rev-vdW-DF2": 1.634, "PBEsol": 1.629}, "force_constant_eV_per_Å2": 28.6}, {"assignment": "Si–O stretch of OH on Si", "at": "O100", "share_percent": 76, "mixed_with": "motion of the slab's own bonds (19%)", "coupling_percent": 5, "modes": 1, "harmonic_per_cm": {"r²SCAN+rVV10": 924, "rev-vdW-DF2": 897, "PBEsol": 899}, "harmonic_with_D_per_cm": 907, "bond_Å": {"r²SCAN+rVV10": 1.633, "rev-vdW-DF2": 1.649, "PBEsol": 1.646}, "force_constant_eV_per_Å2": 25.9}, {"assignment": "bend of OH on Si", "at": "O100", "share_percent": 66, "mixed_with": "motion of the slab's own bonds (19%)", "coupling_percent": 5, "modes": 1, "harmonic_per_cm": {"r²SCAN+rVV10": 868, "rev-vdW-DF2": 852, "PBEsol": 852}, "normal_intensity_km_per_mol": {"r²SCAN+rVV10": 79, "rev-vdW-DF2": 87, "PBEsol": 76}, "in_plane_intensity_km_per_mol": {"PBEsol": 280}}, {"assignment": "bend of OH on Si", "at": "O92", "share_percent": 70, "mixed_with": "motion of the slab's own bonds (18%)", "coupling_percent": 5, "modes": 1, "harmonic_per_cm": {"r²SCAN+rVV10": 830, "rev-vdW-DF2": 817, "PBEsol": 812}, "normal_intensity_km_per_mol": {"r²SCAN+rVV10": 20, "rev-vdW-DF2": 20, "PBEsol": 21}}], "agreement": "rev-vdW-DF2's wavenumbers lie a mean 2.6% below r²SCAN+rVV10's, and it agrees on the order of 6 of 6 pairs of bands 20 to 200 cm⁻¹ apart. PBEsol's wavenumbers lie a mean 2.3% below r²SCAN+rVV10's, and it agrees on the order of 6 of 6 pairs of bands 20 to 200 cm⁻¹ apart.", "positions_Å": "Si71 10.31 0.70 13.22; Si79 11.20 6.60 13.58; O92 11.28 0.95 14.50; H93 11.18 0.40 15.27; O100 11.11 5.31 14.58; H101 11.84 4.69 14.65"}, "after_the_step": {"moving_atoms": "Si₃C₈H₁₂O₄", "modes_given": "49 of 81", "bands": [{"assignment": "O–H stretch of hydrogen-bonded OH on Si", "at": "O92", "modes": 1, "harmonic_per_cm": {"r²SCAN+rVV10": 3474, "rev-vdW-DF2": 3327, "PBEsol": 3278}, "with_anharmonicity_per_cm": 3232, "harmonic_with_D_per_cm": 2534, "bond_Å": {"r²SCAN+rVV10": 0.977, "rev-vdW-DF2": 0.99, "PBEsol": 0.994}, "force_constant_eV_per_Å2": 42.0, "hydrogen_bond": "1.79 Å from H to O"}, {"assignment": "C–H stretch of CH on two C", "at": "C103 C104 C105 C106 C107", "modes": 5, "harmonic_per_cm": {"r²SCAN+rVV10": 3154, "rev-vdW-DF2": 3075, "PBEsol": 3091}, "range_per_cm": [3125, 3175], "with_anharmonicity_per_cm": 3028, "harmonic_with_D_per_cm": 2333, "normal_intensity_km_per_mol": {"r²SCAN+rVV10": 2.2, "rev-vdW-DF2": 1.6, "PBEsol": 0.7}, "in_plane_intensity_km_per_mol": {"PBEsol": 17}, "bond_Å": {"r²SCAN+rVV10": 1.086, "rev-vdW-DF2": 1.095, "PBEsol": 1.096}, "force_constant_eV_per_Å2": 32.0}, {"assignment": "antisymmetric C–H stretch of CH₃ on O", "at": "C114 C124", "modes": 4, "harmonic_per_cm": {"r²SCAN+rVV10": 3093, "rev-vdW-DF2": 3007, "PBEsol": 3016}, "range_per_cm": [3063, 3128], "by_field_per_cm": {"normal": 3102, "in_plane": 3086}, "with_anharmonicity_per_cm": 2962, "harmonic_with_D_per_cm": 2295, "normal_intensity_km_per_mol": {"r²SCAN+rVV10": 28, "rev-vdW-DF2": 25, "PBEsol": 17}, "in_plane_intensity_km_per_mol": {"PBEsol": 42}, "bond_Å": {"r²SCAN+rVV10": 1.092, "rev-vdW-DF2": 1.101, "PBEsol": 1.103}, "force_constant_eV_per_Å2": 30.1}, {"assignment": "symmetric C–H stretch of CH₃ on O", "at": "C114 C124", "modes": 2, "harmonic_per_cm": {"r²SCAN+rVV10": 2998, "rev-vdW-DF2": 2922, "PBEsol": 2926}, "range_per_cm": [2992, 3014], "by_field_per_cm": {"normal": 3009, "in_plane": 2993}, "with_anharmonicity_per_cm": 2866, "harmonic_with_D_per_cm": 2148, "normal_intensity_km_per_mol": {"r²SCAN+rVV10": 25, "rev-vdW-DF2": 24, "PBEsol": 25}, "in_plane_intensity_km_per_mol": {"PBEsol": 67}, "bond_Å": {"r²SCAN+rVV10": 1.094, "rev-vdW-DF2": 1.102, "PBEsol": 1.105}, "force_constant_eV_per_Å2": 29.7}, {"assignment": "C–C stretch of CH on two C", "at": "C103 C104 C105 C106 C107", "share_percent": 59, "mixed_with": "bend of CH on two C (26%)", "modes": 2, "harmonic_per_cm": {"r²SCAN+rVV10": 1622, "rev-vdW-DF2": 1582, "PBEsol": 1594}, "range_per_cm": [1601, 1625], "harmonic_with_D_per_cm": 1583, "normal_intensity_km_per_mol": {"r²SCAN+rVV10": 0.7, "rev-vdW-DF2": 0.6, "PBEsol": 0.1}, "in_plane_intensity_km_per_mol": {"PBEsol": 19}, "bond_Å": {"r²SCAN+rVV10": 1.394, "rev-vdW-DF2": 1.399, "PBEsol": 1.396}, "force_constant_eV_per_Å2": 31.9}, {"assignment": "bend of CH on two C", "at": "C103 C104 C106 C107", "share_percent": 71, "mixed_with": "C–C stretch of CH on two C (24%)", "modes": 1, "harmonic_per_cm": {"r²SCAN+rVV10": 1512, "rev-vdW-DF2": 1472, "PBEsol": 1464}, "harmonic_with_D_per_cm": 1376, "normal_intensity_km_per_mol": {"r²SCAN+rVV10": 0.1, "rev-vdW-DF2": 0.1, "PBEsol": 0.2}, "in_plane_intensity_km_per_mol": {"PBEsol": 1.1}}, {"assignment": "antisymmetric deformation of CH₃ on O", "at": "C114 C124", "modes": 4, "harmonic_per_cm": {"r²SCAN+rVV10": 1491, "rev-vdW-DF2": 1446, "PBEsol": 1426}, "range_per_cm": [1487, 1498], "harmonic_with_D_per_cm": 1075, "normal_intensity_km_per_mol": {"r²SCAN+rVV10": 7.7, "rev-vdW-DF2": 7.3, "PBEsol": 7.2}, "in_plane_intensity_km_per_mol": {"PBEsol": 20}}, {"assignment": "umbrella of CH₃ on O", "at": "C114 C124", "modes": 2, "harmonic_per_cm": {"r²SCAN+rVV10": 1474, "rev-vdW-DF2": 1430, "PBEsol": 1411}, "harmonic_with_D_per_cm": 1108, "normal_intensity_km_per_mol": {"r²SCAN+rVV10": 0.5, "rev-vdW-DF2": 0.2, "PBEsol": 2.7}, "in_plane_intensity_km_per_mol": {"PBEsol": 1.9}}, {"assignment": "bend of CH on two C", "at": "C104 C105 C106", "share_percent": 54, "mixed_with": "C–C stretch of CH on two C (28%)", "modes": 1, "harmonic_per_cm": {"r²SCAN+rVV10": 1458, "rev-vdW-DF2": 1421, "PBEsol": 1415}, "normal_intensity_km_per_mol": {"r²SCAN+rVV10": 1.5, "rev-vdW-DF2": 1.5, "PBEsol": 0.3}, "in_plane_intensity_km_per_mol": {"PBEsol": 19}}, {"assignment": "C–C stretch of CH on two C", "at": "C103 C104 C105 C106 C107", "share_percent": 66, "mixed_with": "bend of CH on two C (33%)", "modes": 1, "harmonic_per_cm": {"r²SCAN+rVV10": 1363, "rev-vdW-DF2": 1334, "PBEsol": 1355}, "normal_intensity_km_per_mol": {"r²SCAN+rVV10": 0.1, "rev-vdW-DF2": 0.0, "PBEsol": 0.0}, "in_plane_intensity_km_per_mol": {"PBEsol": 0.7}, "bond_Å": {"r²SCAN+rVV10": 1.394, "rev-vdW-DF2": 1.399, "PBEsol": 1.396}, "force_constant_eV_per_Å2": 31.9}, {"assignment": "C–C stretch of CH on two C", "at": "C103 C107", "share_percent": 55, "mixed_with": "bend of CH on two C (28%)", "modes": 1, "harmonic_per_cm": {"r²SCAN+rVV10": 1324, "rev-vdW-DF2": 1294, "PBEsol": 1284}, "normal_intensity_km_per_mol": {"r²SCAN+rVV10": 0.0, "rev-vdW-DF2": 0.0, "PBEsol": 0.3}, "in_plane_intensity_km_per_mol": {"PBEsol": 2.4}, "bond_Å": {"r²SCAN+rVV10": 1.4, "rev-vdW-DF2": 1.406, "PBEsol": 1.402}, "force_constant_eV_per_Å2": 30.6}, {"assignment": "rock of CH₃ on O", "at": "C114 C124", "modes": 4, "harmonic_per_cm": {"r²SCAN+rVV10": 1205, "rev-vdW-DF2": 1165, "PBEsol": 1157}, "range_per_cm": [1174, 1206], "harmonic_with_D_per_cm": 929, "normal_intensity_km_per_mol": {"r²SCAN+rVV10": 27, "rev-vdW-DF2": 29, "PBEsol": 14}, "in_plane_intensity_km_per_mol": {"PBEsol": 96}}, {"assignment": "bend of CH on two C", "at": "C103 C104 C105 C106 C107", "share_percent": 79, "modes": 2, "harmonic_per_cm": {"r²SCAN+rVV10": 1195, "rev-vdW-DF2": 1161, "PBEsol": 1142}, "range_per_cm": [1188, 1211], "harmonic_with_D_per_cm": 872, "normal_intensity_km_per_mol": {"r²SCAN+rVV10": 0.9, "rev-vdW-DF2": 0.0, "PBEsol": 14}}, {"assignment": "O–C stretch of CH₃ on O", "at": "C114", "share_percent": 66, "mixed_with": "Si–O stretch of O on C and Si (20%)", "modes": 1, "harmonic_per_cm": {"r²SCAN+rVV10": 1106, "rev-vdW-DF2": 1077, "PBEsol": 1101}, "bond_Å": {"r²SCAN+rVV10": 1.426, "rev-vdW-DF2": 1.433, "PBEsol": 1.423}, "force_constant_eV_per_Å2": 20.6}, {"assignment": "bend of OH on Si", "at": "O92", "share_percent": 65, "modes": 1, "harmonic_per_cm": {"r²SCAN+rVV10": 1082, "rev-vdW-DF2": 1066, "PBEsol": 1072}}, {"assignment": "O–C stretch of CH₃ on O", "at": "C124", "share_percent": 45, "mixed_with": "antisymmetric Si–O stretch of O on two Si (26%)", "modes": 1, "harmonic_per_cm": {"r²SCAN+rVV10": 1065, "rev-vdW-DF2": 1030, "PBEsol": 1050}, "bond_Å": {"r²SCAN+rVV10": 1.441, "rev-vdW-DF2": 1.448, "PBEsol": 1.439}, "force_constant_eV_per_Å2": 19.1}, {"assignment": "C–C stretch of CH on two C", "at": "C105 C106", "share_percent": 38, "mixed_with": "skeletal bend at CH on two C (36%); bend of CH on two C (16%)", "modes": 1, "harmonic_per_cm": {"r²SCAN+rVV10": 1052, "rev-vdW-DF2": 1025, "PBEsol": 1028}, "harmonic_with_D_per_cm": 856, "normal_intensity_km_per_mol": {"r²SCAN+rVV10": 0.9, "rev-vdW-DF2": 3.8, "PBEsol": 1.5}, "bond_Å": {"r²SCAN+rVV10": 1.392, "rev-vdW-DF2": 1.397, "PBEsol": 1.395}, "force_constant_eV_per_Å2": 32.4}, {"assignment": "antisymmetric Si–O stretch of O on two Si", "at": "O100", "share_percent": 63, "mixed_with": "O–C stretch of CH₃ on O (19%)", "modes": 1, "harmonic_per_cm": {"r²SCAN+rVV10": 1027, "rev-vdW-DF2": 981, "PBEsol": 1004}, "harmonic_with_D_per_cm": 1031, "bond_Å": {"r²SCAN+rVV10": 1.639, "rev-vdW-DF2": 1.655, "PBEsol": 1.652}, "force_constant_eV_per_Å2": 22.9}, {"assignment": "bend of CH on two C", "at": "C103 C104 C105 C106 C107", "modes": 2, "harmonic_per_cm": {"r²SCAN+rVV10": 1026, "rev-vdW-DF2": 991, "PBEsol": 982}, "range_per_cm": [998, 1026], "harmonic_with_D_per_cm": 845}, {"assignment": "skeletal bend at CH on two C", "at": "C103 C104 C105 C106", "share_percent": 46, "mixed_with": "C–C stretch of CH on two C (29%); skeletal bend at C on two C and Si (20%)", "modes": 1, "harmonic_per_cm": {"r²SCAN+rVV10": 1015, "rev-vdW-DF2": 989, "PBEsol": 990}, "harmonic_with_D_per_cm": 971, "normal_intensity_km_per_mol": {"r²SCAN+rVV10": 1.4, "rev-vdW-DF2": 14, "PBEsol": 8.3}}, {"assignment": "Si–O stretch of OH on Si", "at": "O92", "share_percent": 72, "modes": 1, "harmonic_per_cm": {"r²SCAN+rVV10": 967, "rev-vdW-DF2": 938, "PBEsol": 951}, "harmonic_with_D_per_cm": 979, "bond_Å": {"r²SCAN+rVV10": 1.607, "rev-vdW-DF2": 1.619, "PBEsol": 1.614}, "force_constant_eV_per_Å2": 29.8}, {"assignment": "bend of CH on two C", "at": "C103 C105 C107", "modes": 1, "harmonic_per_cm": {"r²SCAN+rVV10": 951, "rev-vdW-DF2": 914, "PBEsol": 911}, "harmonic_with_D_per_cm": 776, "normal_intensity_km_per_mol": {"r²SCAN+rVV10": 0.2, "rev-vdW-DF2": 0.0, "PBEsol": 0.1}, "in_plane_intensity_km_per_mol": {"PBEsol": 0.3}}, {"assignment": "bend of CH on two C", "at": "C103 C104 C106 C107", "modes": 1, "harmonic_per_cm": {"r²SCAN+rVV10": 879, "rev-vdW-DF2": 843, "PBEsol": 841}, "harmonic_with_D_per_cm": 683}, {"assignment": "antisymmetric Si–O stretch of O on C and Si", "at": "O115 O125", "share_percent": 64, "mixed_with": "O–C stretch of CH₃ on O (24%)", "modes": 1, "harmonic_per_cm": {"r²SCAN+rVV10": 843, "rev-vdW-DF2": 810, "PBEsol": 818}, "harmonic_with_D_per_cm": 804, "bond_Å": {"r²SCAN+rVV10": 1.63, "rev-vdW-DF2": 1.644, "PBEsol": 1.641}, "force_constant_eV_per_Å2": 25.6}, {"assignment": "symmetric Si–O stretch of O on C and Si", "at": "O125", "share_percent": 46, "mixed_with": "symmetric Si–O stretch of O on two Si (16%)", "modes": 1, "harmonic_per_cm": {"r²SCAN+rVV10": 785, "rev-vdW-DF2": 755, "PBEsol": 765}, "normal_intensity_km_per_mol": {"r²SCAN+rVV10": 0.4, "rev-vdW-DF2": 3.2, "PBEsol": 0.0}, "bond_Å": {"r²SCAN+rVV10": 1.645, "rev-vdW-DF2": 1.661, "PBEsol": 1.66}, "force_constant_eV_per_Å2": 23.2}, {"assignment": "skeletal bend at Si on C and three O", "at": "Si102", "share_percent": 19, "mixed_with": "symmetric Si–O stretch of O on two Si (17%)", "coupling_percent": 6, "modes": 1, "harmonic_per_cm": {"r²SCAN+rVV10": 770, "rev-vdW-DF2": 746, "PBEsol": 744}}, {"assignment": "skeletal bend at CH on two C", "at": "C103 C104 C105 C106", "share_percent": 70, "modes": 1, "harmonic_per_cm": {"r²SCAN+rVV10": 627, "rev-vdW-DF2": 611, "PBEsol": 607}, "harmonic_with_D_per_cm": 602, "normal_intensity_km_per_mol": {"r²SCAN+rVV10": 0.1, "rev-vdW-DF2": 0.1, "PBEsol": 0.3}, "in_plane_intensity_km_per_mol": {"PBEsol": 0.5}}, {"assignment": "skeletal bend at Si on C and three O", "at": "Si102", "share_percent": 47, "coupling_percent": 7, "modes": 2, "harmonic_per_cm": {"r²SCAN+rVV10": 493, "rev-vdW-DF2": 476, "PBEsol": 471}, "harmonic_with_D_per_cm": 469}, {"assignment": "skeletal bend at CH on two C", "at": "C103 C106", "share_percent": 75, "mixed_with": "skeletal bend at C on two C and Si (15%)", "modes": 1, "harmonic_per_cm": {"r²SCAN+rVV10": 402, "rev-vdW-DF2": 385, "PBEsol": 383}, "harmonic_with_D_per_cm": 349, "normal_intensity_km_per_mol": {"r²SCAN+rVV10": 0.5, "rev-vdW-DF2": 0.4, "PBEsol": 0.7}, "in_plane_intensity_km_per_mol": {"PBEsol": 0.8}}], "strongest_left_out_for_their_coupling": ["bend of CH on two C", "torsion of OH on Si", "skeletal bend at Si on C and three O"], "agreement": "rev-vdW-DF2's wavenumbers lie a mean 3.1% below r²SCAN+rVV10's, and it agrees on the order of 105 of 105 pairs of bands 20 to 200 cm⁻¹ apart. PBEsol's wavenumbers lie a mean 3.0% below r²SCAN+rVV10's, and it agrees on the order of 105 of 105 pairs of bands 20 to 200 cm⁻¹ apart.", "positions_Å": "Si71 10.32 0.71 13.24; Si79 11.22 6.58 13.57; O92 11.28 0.85 14.52; H93 11.35 1.73 14.93; O100 11.22 5.28 14.55; Si102 12.29 4.66 15.65; C103 14.45 3.44 14.29; C104 15.72 3.42 13.72; C105 16.56 4.51 13.85; C106 16.15 5.63 14.57; C107 14.88 5.65 15.15; C108 14.01 4.57 15.00; H109 13.79 2.59 14.16; H110 16.05 2.54 13.17; H111 17.54 4.50 13.39; H112 16.82 6.48 14.68; H113 14.57 6.53 15.71; C114 11.09 6.13 17.54; O115 12.29 5.59 16.98; H116 10.71 6.95 16.93; H117 10.31 5.36 17.63; H118 11.33 6.51 18.53; C124 12.13 2.44 17.11; O125 11.65 3.17 15.95; H126 13.17 2.14 16.96; H127 12.05 3.06 18.00; H128 11.50 1.56 17.21"}, "difference_spectrum": {"about": "r²SCAN+rVV10's harmonic spectrum of the moving groups alone, after the step less before, for a field along the normal, with Gaussian lines 20 cm⁻¹ wide at half height. These are its largest peaks above 1130 cm⁻¹ that come from the bands given, each as the km/mol of one line of the same height. A band that only shifts makes a loss beside a gain, though one of the two can be too low or too weak to be listed. Gases aren't included. Nor are any groups that were held, whose intensities can change by as much or more, as an adsorbate screens or turns them.", "peaks": [{"per_cm": 3861, "mostly": "O–H stretch of OH on Si"}, {"per_cm": 3832, "mostly": "O–H stretch of OH on Si"}, {"per_cm": 3474, "mostly": "O–H stretch of hydrogen-bonded OH on Si"}, {"per_cm": 3166, "gain": 1.9, "mostly": "C–H stretch of CH on two C"}, {"per_cm": 3108, "gain": 20, "mostly": "antisymmetric C–H stretch of CH₃ on O"}, {"per_cm": 3063, "gain": 1.9, "mostly": "antisymmetric C–H stretch of CH₃ on O"}, {"per_cm": 3013, "gain": 20, "mostly": "symmetric C–H stretch of CH₃ on O"}, {"per_cm": 1488, "gain": 7.3, "mostly": "antisymmetric deformation of CH₃ on O"}, {"per_cm": 1460, "gain": 1.6, "mostly": "bend of CH on two C"}, {"per_cm": 1206, "gain": 28, "mostly": "rock of CH₃ on O"}, {"per_cm": 1149, "mostly": "Si–C stretch of C on two C and Si"}], "held_groups": "By PBEsol's forces in fields of ±0.1 V/Å, and with each bond as a local mode, the held bonds' stretches' summed normal intensity goes from 33 to 46 km/mol for 4 O–H."}, "run_times": ["r²SCAN+rVV10 relaxation in VASP, after a rough warm-up in PBEsol, 2 runs (101 to 122 atoms): 1,930 to 7,814 s each on 32 vCPUs (AMD EPYC).", "r²SCAN+rVV10 force constants and dipole derivatives by finite differences in VASP, after a rough warm-up in PBEsol, 12 runs (101 to 122 atoms): 1,044 to 7,120 s each on 32 vCPUs (AMD EPYC, Intel Xeon).", "rev-vdW-DF2 relaxation in VASP, after a rough warm-up in PBEsol, 2 runs (101 to 122 atoms): 1,492 to 4,084 s each on 16 vCPUs (AMD EPYC, Intel Xeon).", "rev-vdW-DF2 force constants and dipole derivatives by finite differences in VASP, after a rough warm-up in PBEsol, 8 runs (101 to 122 atoms): 645 to 6,093 s each on 16 vCPUs (AMD EPYC).", "PBEsol relaxation in VASP, after a rough warm-up in PBEsol, 4 runs (101 to 122 atoms): 990 to 3,964 s each on 16 vCPUs (AMD EPYC).", "PBEsol force constants and dipole derivatives by finite differences in VASP, after a rough warm-up in PBEsol, 8 runs (101 to 122 atoms): 481 to 4,670 s each on 16 vCPUs (AMD EPYC, Intel Xeon).", "PBEsol Born charges by perturbation theory in VASP, after a rough warm-up in PBEsol, 2 runs (101 to 122 atoms): 2,007 to 3,848 s each on 16 vCPUs (AMD EPYC).", "PBEsol forces in two fields along the normal in VASP, after a rough warm-up in PBEsol, 2 runs (101 to 122 atoms): 307 to 353 s each on 16 vCPUs (AMD EPYC, Intel Xeon)."]}